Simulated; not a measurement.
{"title": "Selective deposition: a molecule's loss from a full layer of OctSH [1-octanethiol] on amorphous Al₂O₃ with 7.2 OH per nm², by heat", "notation": "A star marks what is bound to the surface. Where an atom or a bond is called the face's, it may be the layer's.", "scope": "Only a few sorts of loss were searched, and “the by-product” is whatever leaves the layer. The molecule's going back as it came isn't among them. A step that takes a proton of the face's was tried only for a molecule with one nearby. No other isomer of what leaves was searched.", "series": [{"series": "Selective deposition: a molecule's loss from a layer of OctSH [1-octanethiol] on each surface, by heat", "what_changes": "the surface"}, {"series": "Selective deposition: a molecule's loss from a layer of each inhibitor on amorphous Al₂O₃ with 7.2 OH per nm², by heat", "what_changes": "the inhibitor"}], "method": {"slab": "The slab was cut from a glass that the learned potential PET-MAD-S 1.6 quenched from the melt, and that r²SCAN+rVV10 relaxed to zero stress. Its lower part is held, and carries three split water molecules. That potential placed the water, and annealed the slab, and r²SCAN+rVV10 then chose among several forms. It carries a layer of C₈H₁₇S from OctSH, held by S–Al bonds, in place of some of the face's OH (OctSH + OH* → C₈H₁₇S* + H₂O), with 5 in the cell, or 4.5 per nm². Learned potentials proposed that packing, and it's full by our own criterion. For each sort of loss up to three molecules were tried, from the half that the potential finds better held (or the nearest pairs, for a disulfide), and the easiest is given. A weaker one may go sooner, and the last ones later. For this record DFT relaxed all but the 52 held atoms of the slab's 231 (Al₃₆C₄₀H₉₄S₅O₅₆), in a periodic cell of 10.36 by 10.70 Å at 90° (1.11 nm²) that is 37.5 Å high.", "dft": "Plane-wave PAW DFT, with a cutoff of 540 eV (around which the plane waves fade out), the Γ point alone, Gaussian smearing of 0.01 eV and a dipole correction. Each gas is one molecule in a box, at the same cutoff. Structures were converged on r²SCAN+rVV10's own forces, to 0.03 eV/Å unless a doubt says otherwise, by our optimiser, in which a learned potential only chooses the next point. Each energy is then a single point with a search for lower electronic states, magnetic ones included. The values in HSE06-D3(BJ), optB88-vdW, rev-vdW-DF2 and ωB97M-V are such single points on r²SCAN+rVV10's structures, and not those methods' own minima or saddles.", "search_for_reactions": "The sorts of reaction were chosen by rule, from the molecule's groups and the face's sites. Each was searched with the potential PET-MAD (PET-MAD-S 1.6, learned from r²SCAN without spin), with D3(BJ) added, from many conformers at a few sites of each kind, by climbing from half-made bonds and by driving them. DFT followed the likeliest paths of the likeliest sorts, going by their tops and by how firmly their products are held. A product is its own path's, and a lower one may lie at another site. A saddle has a negative curvature in DFT, and was followed down on both sides. No barrier was searched for between the layer and a path's own start. A lower path, or another reaction altogether, may exist.", "warnings": "The optimiser's points go through the program's interface for dynamics, which can warn of a trajectory's energy whenever the search jumps to an unrelated structure. A real change of electronic state at a given structure shows against its single point, and is then listed as a doubt.", "states": "All of these are r²SCAN+rVV10's, unless a key names another method. An atom's number is its place in the cell, and a bonded neighbour is any atom within about 1.3 times the sum of the covalent radii, which at a saddle can be a mere contact. Energies count from the surface before the step, with any arriving gas far away. An imaginary wavenumber is from DFT's curvature along a direction that the optimiser's model gave, so its size is a lower limit. A slab's gap and edges are those of the whole thin slab at its k-points, surface states and underside included, so they aren't the material's own. Where a molecule has no bound empty level, its LUMO is a state of its box. The dipole is the whole cell's, and is positive where its positive end is on top. Lists of vibrations hold the other atoms still, and so can give a smaller imaginary one. Positions are those of the molecule and the atoms that hold it, with the vacuum along +z."}, "known_errors": ["This method's transition states missed our check against measurements: r²SCAN+rVV10 put 18 of 19, mostly of small molecules on silicon and metals, lower against the gas than experiments do, and was off by 0.38 eV on average (76% of their mean size, or 3.7 decades in a rate at 250 °C), and rev-vdW-DF2 by 0.30 eV (59%). A second check judged r²SCAN+rVV10's mean errors by pass marks that we fixed beforehand. Its measurements are mostly of small molecules, and its desorptions mostly of weakly bound ones, near 200 K. The 55 free-energy barriers to desorption from metals were 22% off, mostly too high, which passes, but is no better than guessing one value for all (rev-vdW-DF2 was 30% off, mostly too low, and misses). Without Au and Ag r²SCAN+rVV10's error is 32%, which would miss. The 31 on bare oxides and graphite were 18% off, which passes (rev-vdW-DF2 was 29% off, and misses). The 20 prefactors of desorption were 1.5 decades off, mostly too high, which only just passes, but is no better than guessing one value for all. The 16 free-energy barriers to a first reaction on metals were 26% off, mostly too low, which misses (rev-vdW-DF2 was 26% off, mostly too low, and misses). The 14 free-energy barriers to a layer's decomposition on metals were 51% off, mostly too high, which misses, and is no better than guessing one value for all (rev-vdW-DF2 was 50% off, and misses). The worst was four times too high, in a perfect layer that left its fragments no free site, and 3 more layers gave no value. The 10 chances that a precursor reacts at a collision were 4.2 decades off, too high in 8, which misses, and is no better than guessing one value for all (rev-vdW-DF2 was 4.0 decades off, too high in 8, and misses). About half of those references are our estimates from the dose that saturates a face, whereas the calculation is for its best site. The 12 chances that H₂ or CH₄ reacts at a collision with a metal were 1.6 decades off, too high in 12, which passes (rev-vdW-DF2 was 1.0 decades off, too high in 10, and passes). The 43 full layers' densities were 27% off, which misses. On metals the outcome was right for 42 of 43 molecules that react on heating, and 18 of 27 that leave whole, which misses. Another 5 of its slowest cases hadn't ended. No rate was checked for a precursor of Mo, Ru or Hf, on a native oxide, or for any precursor on a layer.", "Outside the rates, energies are electronic ones, extrapolated to no smearing, with no zero-point, thermal or entropy terms and no spin–orbit coupling. They hold for this slab and coverage, and the slab's size wasn't varied for this case.", "The layer is one small, perfect patch, and its neighbours' rearranging adds noise to every energy. A molecule beside a gap, a step or an earlier loss may go much sooner. One that has made further bonds to the face or to its neighbours, which this layer leaves out, may go much later.", "These are calculated steps on ideal slabs, and no forecast of whether or where a film grows, even where the methods agree. A rule that we built on such steps called 22 of 50 published cases of selective deposition rightly (44%), where always saying “no selectivity” gets 25.", "The Al₂O₃ slab isn't in its lowest form. The values here count from the slab as it was prepared, unless they say otherwise."], "doubts": ["This is one patch of 1.1 nm² of one glass, whose sites differ from each other and from other patches'.", "Some of these results are doubtful; see the notes after them."], "reactions": [{"sort": "leaving with a proton of the face's", "equation": "C₈H₁₇S* + H* → OctSH", "reacting_bonds": {"where_the_path's_search_began": "with the proton of an OH bonded to two Al, for the second molecule that was tried", "bonds_to_form": ["H101–S110"], "bonds_to_break": ["O69–H101"], "bonds_free_to_break_or_stay": ["S110–Al75"]}, "outcome": "One saddle was found on the path.", "doubts": ["Some of these results are doubtful; see the notes after them."], "values": [{"quantity": "energy of the highest saddle, from the surface before it", "eV": {"HSE06-D3(BJ)": 1.23, "optB88-vdW": 1.15, "rev-vdW-DF2": 1.18, "ωB97M-V": 1.15}}, {"quantity": "reaction energy with all the products on the surface, from the surface before it", "eV": {"HSE06-D3(BJ)": 0.76, "optB88-vdW": 0.64, "rev-vdW-DF2": 0.68, "ωB97M-V": 0.68}}, {"quantity": "reaction energy with the by-product in the gas, from the surface before it", "eV": {"HSE06-D3(BJ)": 1.64, "optB88-vdW": 2.25, "rev-vdW-DF2": 1.83, "ωB97M-V": 2.0}}, {"quantity": "desorption energy of the by-product, which includes the surface's relaxation afterwards, with no barrier searched for", "eV": {"r²SCAN+rVV10": 1.07, "HSE06-D3(BJ)": 0.88, "optB88-vdW": 1.61, "rev-vdW-DF2": 1.15, "ωB97M-V": 1.31}, "agreement": "The slab's 5 methods with dispersion agree on the sign, and span 0.73 eV, or 68% of r²SCAN+rVV10's value."}], "states": [{"state": "the path's start", "is": "a minimum", "energy_eV": 0.0, "lengths_Å": {"H101–S110": 2.18, "O69–H101": 1.01, "S110–Al75": 2.28}}, {"state": "the saddle", "is": "a saddle", "lengths_Å": {"H101–S110": 1.34, "O69–H101": 4.06, "S110–Al75": 2.47}, "angles_deg": {"O69–H101–S110": 53, "Al75–S110–H101": 129}, "imaginary_wavenumber_per_cm": 486, "bonded_neighbours_Å": {"O69": "Al80 1.69, Al68 1.70", "Al75": "O88 1.75, O77 1.82, O79 1.82, S162 2.42, S110 2.47", "H101": "S110 1.34", "S110": "H101 1.34, C109 1.81, Al75 2.47"}, "bader_charges_e": {"O69": -1.68, "Al75": 2.53, "H101": 0.04, "S110": -0.21}, "gap_eV": {"r²SCAN+rVV10": 3.38, "HSE06-D3(BJ)": 4.1}, "dipole_e_Å": 0.19}, {"state": "the path's end", "is": "a minimum", "lengths_Å": {"H101–S110": 1.35, "O69–H101": 4.57, "S110–Al75": 2.43}, "bonded_neighbours_Å": {"O69": "Al80 1.70, Al68 1.71", "Al75": "O88 1.76, O79 1.82, O77 1.83, S110 2.43, S162 2.44", "H101": "S110 1.35", "S110": "H101 1.35, C109 1.82, Al75 2.43"}, "bader_charges_e": {"O69": -1.68, "Al75": 2.52, "H101": -0.02, "S110": -0.13}, "gap_eV": {"r²SCAN+rVV10": 3.44, "HSE06-D3(BJ)": 4.17}, "dipole_e_Å": 0.25}, {"state": "the surface after the step", "is": "a minimum", "bonded_neighbours_Å": {"O69": "Al80 1.68, Al68 1.70", "Al75": "O88 1.77, O77 1.85, O79 1.86, O67 1.90, S162 2.39"}, "bader_charges_e": {"O69": -1.69, "Al75": 2.55}, "gap_eV": {"r²SCAN+rVV10": 2.56, "HSE06-D3(BJ)": 3.25}, "band_edges_from_the_vacuum_eV": {"r²SCAN+rVV10": {"highest_filled": -4.81, "lowest_empty": -2.25}, "HSE06-D3(BJ)": {"highest_filled": -5.31, "lowest_empty": -2.06}}, "dipole_e_Å": -0.37, "other_bonds_since_the_reactants": "O67–Al75 and O78–Al87 formed, and Al54–O67 parted"}, {"state": "the leaving gas", "is": "a molecule of C₈H₁₈S", "lengths_Å": {"H101–S110": 1.34}, "bonded_neighbours_Å": {"H101": "S110 1.34", "S110": "H101 1.34, C109 1.82"}, "bader_charges_e": {"H101": -0.06, "S110": 0.0}, "homo_lumo_gap_eV": {"r²SCAN+rVV10": 5.36, "HSE06-D3(BJ)": 5.75}}], "vibrations_at_its_top": {"method": "r²SCAN+rVV10, harmonic, with imaginary wavenumbers written as negative", "moving_atoms": "C8H18OS", "zero_point_energy_less_the_reactants_eV": -0.07, "wavenumbers_per_cm": [3110, 3088, 3079, 3060, 3052, 3048, 3038, 3030, 3019, 3011, 3007, 3003, 2997, 2996, 2987, 2983, 2974, 2684, 1498, 1491, 1486, 1481, 1479, 1469, 1468, 1464, 1463, 1395, 1385, 1383, 1364, 1358, 1333, 1325, 1322, 1313, 1299, 1284, 1261, 1247, 1216, 1187, 1147, 1127, 1079, 1077, 1065, 1061, 1028, 1007, 967, 948, 895, 877, 857, 837, 796, 778, 746, 736, 723, 514, 486, 423, 389, 292, 271, 267, 264, 258, 218, 183, 159, 142, 132, 122, 117, 105, 95, 78, 74, 63, 48, -488]}, "notes_on_the_results": {"doubts": ["At the saddle none of the step's own bonds is clearly forming or breaking: each is either well beyond a bond's length or little changed by the unstable mode, in which S110 moves most. So it's either a very loose saddle or that of another motion on the way, such as a group's turning. Values that rest on it are this path's, and a better path may lie lower."]}}, {"sort": "loss of an alkene", "equation": "C₈H₁₇S* → C₈H₁₆ + SH*", "reacting_bonds": {"where_the_path's_search_began": "with a hydrogen going to an S atom bonded to two Al and one C, for the first molecule that was tried", "bonds_to_form": ["H229–S214"], "bonds_to_break": ["S214–C213", "C212–H229"]}, "outcome": "One saddle was found on the path.", "values": [{"quantity": "energy of the highest saddle, from the surface before it", "eV": {"HSE06-D3(BJ)": 2.35, "optB88-vdW": 2.17, "rev-vdW-DF2": 2.17, "ωB97M-V": 2.31}}, {"quantity": "reaction energy with all the products on the surface, from the surface before it", "eV": {"HSE06-D3(BJ)": 1.05, "optB88-vdW": 0.86, "rev-vdW-DF2": 0.9, "ωB97M-V": 0.96}}, {"quantity": "reaction energy with the by-product in the gas, from the surface before it", "eV": {"HSE06-D3(BJ)": 1.53, "optB88-vdW": 1.72, "rev-vdW-DF2": 1.39, "ωB97M-V": 1.71}}, {"quantity": "desorption energy of the by-product, which includes the surface's relaxation afterwards, with no barrier searched for", "eV": {"r²SCAN+rVV10": 0.58, "HSE06-D3(BJ)": 0.48, "optB88-vdW": 0.86, "rev-vdW-DF2": 0.49, "ωB97M-V": 0.75}, "agreement": "The slab's 5 methods with dispersion agree on the sign, and span 0.38 eV, or 66% of r²SCAN+rVV10's value."}], "states": [{"state": "the saddle", "is": "a saddle", "lengths_Å": {"H229–S214": 2.21, "S214–C213": 2.8, "C212–H229": 1.24}, "angles_deg": {"C213–S214–H229": 31, "C212–H229–S214": 155}, "imaginary_wavenumber_per_cm": 881, "bonded_neighbours_Å": {"C212": "H228 1.09, H229 1.24, C213 1.39, C211 1.50", "C213": "H231 1.08, H230 1.09, C212 1.39", "S214": "Al73 2.20, Al82 2.41", "H229": "C212 1.24"}, "bader_charges_e": {"C212": -0.1, "C213": 0.02, "S214": -1.41, "H229": 0.23}, "gap_eV": {"r²SCAN+rVV10": 2.04, "HSE06-D3(BJ)": 2.97}}, {"state": "the path's end", "is": "a minimum", "lengths_Å": {"H229–S214": 1.36, "S214–C213": 3.39, "C212–H229": 2.65}, "bonded_neighbours_Å": {"C212": "H228 1.09, C213 1.33, C211 1.50", "C213": "H230 1.09, H231 1.09, C212 1.33", "S214": "H229 1.36, Al73 2.28, Al82 2.53", "H229": "S214 1.36"}, "bader_charges_e": {"C212": -0.04, "C213": -0.09, "S214": -0.91, "H229": 0.1}, "gap_eV": {"r²SCAN+rVV10": 3.15, "HSE06-D3(BJ)": 3.87}, "dipole_e_Å": -0.11}, {"state": "the surface after the step", "is": "a minimum", "lengths_Å": {"H229–S214": 1.36}, "bonded_neighbours_Å": {"S214": "H229 1.36, Al73 2.26, Al82 2.68", "H229": "S214 1.36"}, "bader_charges_e": {"S214": -0.89, "H229": 0.1}, "gap_eV": {"r²SCAN+rVV10": 2.93, "HSE06-D3(BJ)": 3.65}, "band_edges_from_the_vacuum_eV": {"r²SCAN+rVV10": {"highest_filled": -5.17, "lowest_empty": -2.24}, "HSE06-D3(BJ)": {"highest_filled": -5.69, "lowest_empty": -2.04}}, "dipole_e_Å": -0.34}]}], "rates": {"about": "Rates are by transition-state theory, from each named method's energies on r²SCAN+rVV10's structures, with a value for each temperature. The spread is the range of the methods' logarithms. rev-vdW-DF2 and optB88-vdW are close kin, so their agreement shows little. Gases are ideal, with their translation, rigid rotation, symmetry number and spin. Calculated vibrations are r²SCAN+rVV10's harmonic ones, of the whole molecule and of the surface's light atoms that it engages. A small imaginary one counts as real, and any under 50 cm⁻¹ is raised to that. Estimated vibrations come from a rule of ours, which turns a gas's rigid motions into soft vibrations and is fitted to calculated ones, so their prefactors are only typical ones. On 919 calculated states, most of them outside that fit, it misses the free energy's thermal part by 12% on average (about 13-fold in a rate at 280 °C), and by far more with bulky ligands, so it's shifted to match a like calculated state where there is one. Every site is taken to cover 0.2 nm², to match the calculated one, to ignore its neighbours and to trap each molecule that strikes it while it's empty. Desorption follows from that by detailed balance. “At once” marks a constant over kT/h, about 10¹³ s⁻¹, where this theory fails and no spread is given. A reaction's rate is how fast an unreacted site is converted for good, if that were its only reaction. A layer's group that leaves as a molecule counts as lost only once it's in the gas. Tunnelling, other conformers and a weakly bound molecule's free gliding are left out, so the spread isn't the whole error. These are single steps on an ideal face, and not rates of growth.", "celsius": [150, 250, 350, 450], "reactions": [{"equation": "C₈H₁₇S* + H* → OctSH", "vibrations": "calculated", "over_its_transition_state": {"log10_prefactor_per_second_at_250_C": 13.7, "arrhenius_activation_energy_eV_at_250_C": {"r²SCAN+rVV10": 1.17, "rev-vdW-DF2": 1.15, "optB88-vdW": 1.12, "ωB97M-V": 1.13}, "log10_rate_constant_per_second": {"rev-vdW-DF2": [-0.1, 2.6, 4.3, 5.6], "optB88-vdW": [2.8, 4.6, 5.8], "HSE06-D3(BJ)": [-0.7, 2.1, 3.9, 5.3], "ωB97M-V": [2.8, 4.6, 5.8]}}, "log10_reverse_rate_constant_per_second": {"r²SCAN+rVV10": [7.5, 8.6, 9.4, 9.9], "rev-vdW-DF2": [7.4, 8.5, 9.3, 9.8], "optB88-vdW": [7.3, 8.4, 9.2, 9.8], "HSE06-D3(BJ)": [7.7, 8.8, 9.5, 10.0], "ωB97M-V": [7.7, 8.8, 9.5, 10.0], "spread": [0.4, 0.4, 0.2]}, "desorption_of_its_by_product": {"log10_prefactor_per_second_at_250_C": 20.5, "arrhenius_activation_energy_eV_at_250_C": {"r²SCAN+rVV10": 0.95, "rev-vdW-DF2": 1.03, "optB88-vdW": 1.49}, "log10_rate_constant_per_second": {"r²SCAN+rVV10": [9.1, 11.3, 12.8, "at once"], "rev-vdW-DF2": [8.2, 10.6, 12.1, "at once"], "optB88-vdW": [2.7, 6.1, 8.4, 10.1], "HSE06-D3(BJ)": [11.4, "at once", "at once", "at once"], "ωB97M-V": [6.2, 9.0, 10.8, 12.1], "spread": [8.7, null, null, null]}}, "log10_rate_per_site_per_second_if_it_were_the_only_reaction": {"rev-vdW-DF2": [-0.1, 2.6, 4.3, 5.6], "optB88-vdW": [-4.3, 0.5, 5.7], "HSE06-D3(BJ)": [-0.7, 2.1, 3.9, 5.3], "ωB97M-V": [2.6, 4.5, 5.8]}}, {"equation": "C₈H₁₇S* → C₈H₁₆ + SH*", "vibrations": "estimated", "over_its_transition_state": {"log10_prefactor_per_second_at_250_C": 13.7, "log10_rate_constant_per_second": {"rev-vdW-DF2": [-11.2, -6.4, -3.2, -0.9], "optB88-vdW": [-11.2, -6.4, -3.2, -0.9], "HSE06-D3(BJ)": [-13.4, -8.2, -4.7, -2.1], "ωB97M-V": [-12.8, -7.8, -4.3, -1.8]}}, "log10_rate_per_site_per_second_if_it_were_the_only_reaction": {"rev-vdW-DF2": [-11.2, -6.4, -3.2, -0.9], "optB88-vdW": [-11.2, -6.4, -3.2, -0.9], "HSE06-D3(BJ)": [-13.4, -8.2, -4.7, -2.1], "ωB97M-V": [-12.8, -7.8, -4.3, -1.8]}}]}, "notes_on_the_results": {"doubts": ["The layer is crowded, in that its weakest molecule gains 0.6 eV less than a lone one in r²SCAN+rVV10. Any one molecule's loss can relieve that, so a fast loss may only thin the layer."]}, "run_times": ["r²SCAN+rVV10 relaxation, with the learned potential PET-MAD choosing the steps, 4 runs (204 to 231 atoms): 78 to 543 s each on 16 vCPUs (AMD EPYC, Intel Xeon).", "r²SCAN+rVV10 single point, with a search for lower electronic states, 11 runs (204 to 231 atoms): 61 to 273 s each on 16 vCPUs (AMD EPYC, Intel Xeon).", "search for the step's paths with the learned potential PET-MAD and D3(BJ), 2 runs (231 atoms): 6,636 to 9,083 s each on 32 vCPUs (AMD EPYC).", "r²SCAN+rVV10 search for saddles and their ends in the DFT code, with the learned potential PET-MAD choosing the steps, 2 runs (231 atoms): 516 to 531 s each on 16 vCPUs (AMD EPYC).", "r²SCAN+rVV10 relaxation of a molecule in the DFT code, with the learned potential PET-MAD choosing the steps, 2 runs (24 to 27 atoms): 63 to 65 s each on 8 vCPUs (AMD EPYC).", "r²SCAN+rVV10 single point of a molecule in the DFT code, with a search for lower electronic states, 2 runs (24 to 27 atoms): 65 to 89 s each on 8 vCPUs (AMD EPYC).", "rev-vdW-DF2 single point of a molecule in the DFT code, with a search for lower electronic states, 2 runs (24 to 27 atoms): 36 to 60 s each on 8 vCPUs (AMD EPYC, Intel Xeon).", "optB88-vdW single point of a molecule in the DFT code, with a search for lower electronic states, 2 runs (24 to 27 atoms): 35 to 60 s each on 8 vCPUs (AMD EPYC, Intel Xeon).", "HSE06-D3(BJ) single point of a molecule in the DFT code, with a search for lower electronic states, 2 runs (24 to 27 atoms): 23 to 37 s each on 16 vCPUs (AMD EPYC).", "ωB97M-V single point of a molecule in the DFT code, with a search for lower electronic states, 2 runs (24 to 27 atoms): 87 to 175 s each on 16 vCPUs (AMD EPYC, Intel Xeon).", "rev-vdW-DF2 single point, with a search for lower electronic states (231 atoms): 65 s on 16 vCPUs (AMD EPYC).", "optB88-vdW single point, with a search for lower electronic states (231 atoms): 160 s on 16 vCPUs (Intel Xeon).", "HSE06-D3(BJ) single point, with a search for lower electronic states (231 atoms): 334 s on 16 vCPUs (AMD EPYC).", "ωB97M-V single point, with a search for lower electronic states (231 atoms): 771 s on 16 vCPUs (AMD EPYC).", "rev-vdW-DF2 single points on 3 structures in the DFT code, with a search for lower electronic states, 2 runs (231 atoms): 270 to 331 s each on 16 vCPUs (AMD EPYC, Intel Xeon).", "optB88-vdW single points on 3 structures in the DFT code, with a search for lower electronic states, 2 runs (231 atoms): 230 to 251 s each on 16 vCPUs (AMD EPYC).", "HSE06-D3(BJ) single points on 3 structures in the DFT code, with a search for lower electronic states, 2 runs (231 atoms): 980 to 2,300 s each on 16 vCPUs (AMD EPYC, Intel Xeon).", "ωB97M-V single points on 3 structures in the DFT code, with a search for lower electronic states, 2 runs (231 atoms): 2,257 to 2,388 s each on 16 vCPUs (AMD EPYC).", "r²SCAN+rVV10 force constants by finite differences in the DFT code, 7 runs (204 to 231 atoms): 79 to 2,765 s each on 16 vCPUs (AMD EPYC, Intel Xeon).", "r²SCAN+rVV10 force constants by finite differences in the DFT code (27 atoms): 4,831 s on 8 vCPUs (Intel Xeon)."]}